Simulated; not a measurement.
{"formula": "Sr3NiAu", "space_group": "C2/m", "property": "magnetic ground state among collinear orders", "method": {"name": "r²SCAN", "program": "dft", "known_error": "On metals of V to Ni other than oxides and halides in our tests, it told rightly whether a magnet has a net moment or is an antiferromagnet in 82 of 96, made strong magnets' net moments 14% too large on average, and gave moments to 13 of 22 that have no magnetic order. Its competing phases and elements may have used any of our builds. Put on one zero, their energies agreed within 0.13 meV per atom in nine of ten, but about one magnetic run in fifty ended in another state."}, "notes": ["The moments are spins alone, and a site's is that within a sphere whose radius is about 0.4 of its atom's shortest bond.", "The values with spin–orbit coupling rest on a further run, with no atom moved and the spins started along c. All the others leave it out.", "The polarisation is averaged over about 0.1 eV.", "Moments that are too large can reverse the polarisation's sign, as they do in iron.", "In our tests r²SCAN made most magnetic metals' net moments too large, a few by over half. A weak moment can be several times too large, and even a large one may not be real."], "caution": "Some of these results are doubtful; see the notes after them.", "structure": {"cell": {"a": 18.157, "b": 4.144, "c": 9.405, "beta": 100.34}, "sites": [["Sr", "4i", 0.058, 0, 0.3444], ["Sr", "4i", 0.2188, 0, 0.7054], ["Sr", "4i", 0.3945, 0, 0.0422], ["Ni", "4i", 0.235, 0, 0.0305], ["Au", "4i", 0.4258, 0, 0.3906]], "relaxed_in": "r²SCAN", "starting_structure": "a calculated one from the Alexandria database"}, "values": {"magnetic_order": "ferromagnetic", "kind_of_order_is_decided_in_this_method": false, "net_moment_μB_per_formula_unit": 0.24, "magnetisation_T": 0.016, "site_moments_μB": {"Ni": 0.22}, "spin_polarisation_at_fermi_level_percent": 12, "with_spin_orbit": {"sizes_of_spin_moments_μB": {"Ni": 0.19}, "net_spin_moment_μB_per_formula_unit": 0.14}, "without_it_on_the_same_k_points": {"sizes_of_spin_moments_μB": {"Ni": 0.18}, "net_spin_moment_μB_per_formula_unit": 0.17}, "list_of_orders": [{"order": "parallel spins", "energy_meV_per_magnetic_atom": -1.1}, {"order": "spins opposed in all of the Ni–Ni pairs at 8.45 Å and none at 8.99 Å", "energy_meV_per_magnetic_atom": 0.6}, {"order": "spins opposed in none of the Ni–Ni pairs at 8.45 Å and all at 8.99 Å", "energy_meV_per_magnetic_atom": 0.7}, {"order": "spins opposed in all of the Ni–Ni pairs at 8.45 Å and all at 8.99 Å", "energy_meV_per_magnetic_atom": 0.9}]}, "ground_state": {"method": "r²SCAN", "program": "dft", "energy_above_hull_meV_per_atom": 69}, "notes_on_the_results": {"notes": ["By their coarse meshes of k-points, the list's energies can be several meV off.", "The crystal's relaxation moved far from the starting structure.", "The magnetic order is undecided, since the lowest states are too close to rank with confidence. The values are for one of them. DFT often gives a metal weak moments that the real one lacks, so this one's may not be real.", "No state is clearly lower than this one, of those found from 16 collinear starts. The list's distances and energies, per Ni, are from rougher runs with fewer k-points, on the structure relaxed from parallel spins. With the full k-points, and relaxed only where that promised a gain, the best other state (spins opposed in none of the pairs at 8.45 Å and all at 8.99 Å) lies 0.4 meV per Ni higher. The list leaves out the state without moments, which lies at +10.1.", "Its states at the Fermi level have no value with spin–orbit coupling, since the ground state and the further runs with it and without it don't all have the same net moment, which may or may not be the coupling's doing."]}}